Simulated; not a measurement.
{"step": "CH3CH2I* → CH2CH2I* + H*", "face": "Pt(111)", "about": "Part of a network of reactions for the thermal atomic layer deposition of Pt on itself. The slab was cut from the crystal at rev-vdW-DF2's lattice (a = 3.954 Å), and is 6.8 Å thick, with its lowest 50% of atoms held. In rev-vdW-DF2's tests of this slab with Cl, CO and an adatom, a finer k-mesh than the energies' moved an energy of adsorption by up to 0.02 eV (1.5%), a wider cell (where the site was the same) by 0.03 eV (1.7%), and more held layers by 0.04 eV (2.7%), where the percentages are of those energies' mean size.", "method": "Plane-wave PAW DFT in our DFT code. rev-vdW-DF2 made the structures and vibrations, from starts that learned potentials proposed, and r²SCAN+rVV10, optB88-vdW and RPBE are single points on those structures. optB88-vdW is close kin to rev-vdW-DF2, so their agreement shows little, and RPBE has no dispersion, so it binds large fragments too weakly. A star marks what is adsorbed. Each fragment is alone in its cell on a clean face, where a film that grows is crowded and rough. Energies are electronic, with no zero-point energy unless they say so. The slab is Pt76, with its lowest 38 atoms held, in a cell of 1.29 nm² by 25 Å, with a dipole correction. Its k-mesh is 2×2 shifted for structures and 3×3 shifted for energies, which are extrapolated from a Gaussian smearing of 0.2 eV. Each energy had a search for lower electronic states. rev-vdW-DF2's also tested for a magnet, and the other methods have spin only where it found one. Wavenumbers are with the slab held still, so by the reduced mass the stretch of a bond to one of its atoms is too low, by up to about half where that atom is much the lighter. Reactants and products are each at their lowest found, and apart, from runs that aren't among those timed here. Free molecules and solids were relaxed in rev-vdW-DF2 too, in cells and meshes of their own, and each method has one cutoff for them and the slab. Atoms count as bonded within 1.22 times the sum of their covalent radii plus 0.1 Å, and hollows of different stacking aren't told apart.", "search": "The learned potential PET-MAD began 18 scans and 40 guesses with the bonds half made, and refined the lowest, which it also tried at 24 other places. Another learned potential climbed from 32 copies of the lowest tops. DFT tried 3 of the lowest paths, and a lower one may exist. Moves between sites and conformers are taken to be faster than the step. One calculator jumped between all these structures, which is the likely cause of any warning on its trajectory's energy.", "known_errors": ["Against 15 barriers of small molecules on Ru, Rh, Ir and NiAl, derived from measurements (three are those of functionals that match molecular beams, one of them RPBE), the mean absolute error was 0.41 eV (46% of the mean size) in rev-vdW-DF2, 0.50 (55%) in r²SCAN+rVV10, 0.35 (39%) in optB88-vdW and 0.16 (18%) in RPBE. On average rev-vdW-DF2 put the 7 from the gas 0.56 eV (77%) too low, the 5 splittings on the surface 0.29 eV (31%) too low and the 3 recombinations 0.28 eV (22%) too high. In rev-vdW-DF2, 29 differences between them of over 0.2 eV (0.87 on average) were 58% off, and 86% had the right sign. So rev-vdW-DF2 missed our pass mark (0.2 eV and 25%, with differences under 50% off and 85% right in sign). RPBE met it. Trends between faces are barely tested. No measured case had a halogen, a precursor or a large ligand, or was on Mo or a silicide.", "A random 162 steps were searched again on PET-MAD alone, about three times as hard and from another seed. In rev-vdW-DF2 its top was over 0.1 eV lower (about 14% of a typical barrier) in 24, and that much higher in 11. Only 10 of the lower ones were converged saddles that lead to the products, and those were at most 0.5 eV lower.", "As a test of the program alone, VASP made r²SCAN+rVV10 single points on the same structures for 1099 steps of smaller fragments without spin. Its barriers differed from our DFT code's by a mean 0.004 eV (0.6% of their mean size), and by at most 0.03."], "outcome": "The top is a saddle that was converged on DFT's forces, with a negative curvature along its mode. DFT relaxations from its two sides gave the structures before and after it. Those could stop at 0.05 eV/Å, so either may be a shelf and no true minimum.", "top_above_the_reactants_eV": {"rev-vdW-DF2": 0.26, "r²SCAN+rVV10": 0.25, "optB88-vdW": 0.29, "RPBE": 0.34, "range": "0.09 eV, 32% of their mean size (0.04 eV without RPBE)"}, "top_above_the_free_molecule_eV": {"rev-vdW-DF2": -0.95, "r²SCAN+rVV10": -1.23, "optB88-vdW": -0.9, "RPBE": 0.18, "range": "1.41 eV, 173% of their mean size (0.33 eV without RPBE)", "signs": "differ, but only by RPBE's"}, "reaction_energy_eV": {"rev-vdW-DF2": -0.05, "r²SCAN+rVV10": -0.23, "optB88-vdW": 0.07, "RPBE": 0.3, "range": "0.53 eV, 326% of their mean size (0.30 eV without RPBE)", "signs": "differ"}, "rates": {"about": "By transition-state theory, at kT/h over the highest in free energy of the top and the two sides, with no tunnelling, diffusion or count of equivalent paths. Where two fragments meet, a constant is per site, and is to be multiplied by both coverages. The adsorbate's atoms vibrate harmonically on a rigid slab, with imaginary modes and those under 50 cm⁻¹ raised to that, which understates the entropy of what is loosely bound.", "°C": [200, 300, 400], "forward": {"rev-vdW-DF2_zero_point_change_to_the_top_eV": -0.13, "rev-vdW-DF2_prefactor_over_the_top_at_300_°C_per_s": "2.5e+12", "log10_rate_constant_per_s": {"rev-vdW-DF2": [11.0, 11.2, 11.5], "r²SCAN+rVV10": [11.1, 11.3, 11.5], "optB88-vdW": [10.6, 11.0, 11.2], "RPBE": [10.1, 10.5, 10.8], "range": [1.0, 0.8, 0.7], "range_without_RPBE": [0.5, 0.3, 0.3]}}, "backward": {"rev-vdW-DF2_zero_point_change_to_the_top_eV": 0.03, "rev-vdW-DF2_prefactor_over_the_top_at_300_°C_per_s": "3.4e+13", "log10_rate_constant_per_s": {"rev-vdW-DF2": [9.9, 10.6, 11.1], "r²SCAN+rVV10": [8.2, 9.1, 9.8], "optB88-vdW": [10.9, 11.4, 11.7], "RPBE": [12.8, 12.9, 13.1], "range": [4.6, 3.8, 3.3], "range_without_RPBE": [2.7, 2.3, 1.9]}}, "from_the_gas": {"about": "Of an ideal gas that is trapped at every collision, and then either leaves or takes this step, on 15 sites a nm².", "collisions_per_site_and_s_at_10_Pa": [6500.0, 5900.0, 5400.0], "log10_chance_per_collision": {"rev-vdW-DF2": [0.0, 0.0, 0.0], "r²SCAN+rVV10": [0.0, 0.0, 0.0], "optB88-vdW": [0.0, 0.0, 0.0], "RPBE": [-5.1, -4.8, -4.5], "range": [5.1, 4.8, 4.5], "range_without_RPBE": [0.0, 0.0, 0.0]}}}, "in_rev-vdW-DF2": {"apart": {"CH3CH2I*": "I to 3 Pt", "CH2CH2I*": "C to 1 Pt; I to 3 Pt", "H*": "H to 3 Pt"}, "along_the_path": {"before": {"eV_against_the_top_on_the_structures_mesh": -0.26, "parting_C1–H2_Å": 1.1, "bonded": "I to 3 Pt"}, "top": {"eV_against_the_top_on_the_structures_mesh": 0.0, "parting_C1–H2_Å": 1.23, "bonded": "H to 1 Pt; I to 3 Pt"}, "after": {"eV_against_the_top_on_the_structures_mesh": -0.39, "parting_C1–H2_Å": 2.3, "bonded": "H to 1 Pt; I to 3 Pt"}}, "at_the_top": {"bonds_to_the_slab_Å": {"H2–Pt(s)": [1.86], "I8–Pt(s)": [2.69, 2.7, 2.77]}, "own_bonds_Å": {"C1–H2": 1.23, "C1–H3": 1.1, "C1–H4": 1.1, "C1–C5": 1.43, "C5–H6": 1.09, "C5–H7": 1.09}, "bader_charge_e": 0.38, "bader_charges_e": {"C1": -0.03, "H2": 0.07, "H3": 0.05, "H4": 0.05, "C5": -0.08, "H6": 0.05, "H7": 0.05, "I8": 0.2}, "work_function_eV": {"clean": 5.95, "with_it": 4.92}, "d_band_centre_of_the_bonded_atoms_when_clean_eV": -2.18, "largest_move_of_a_slab_atom_Å": 0.13, "wavenumbers_cm-1": "140i 36 60 68 83 115 213 292 316 622 728 846 924 989 1123 1159 1266 1403 1453 1681 2987 3052 3064 3148", "structure_Å": "C1 0.00 0.00 3.11; H2 -0.12 0.15 1.90; H3 -0.36 -1.03 3.20; H4 1.09 0.08 3.20; C5 -0.75 0.98 3.83; H6 -0.25 1.85 4.25; H7 -1.72 0.73 4.25; I8 -2.03 2.69 2.12; Pt(s) -0.11 0.12 0.04; Pt(s) -2.76 1.17 0.03; Pt(s) -3.09 4.14 0.01; Pt(s) -0.35 2.97 0.03"}}, "notes": ["Past the top further bonds part, to give C2H4* + H* + I*, so the path doesn't end at the equation's products, and any backward rate follows only from detailed balance.", "No barrier was sought between the gas and its adsorbed state."], "run_times": ["a search for a fragment's poses with the learned potential PET-MAD (84 atoms): 517 s on 16 vCPUs (AMD EPYC).", "a search for a step's saddles with the learned potential PET-MAD (84 atoms): 1,149 s on 16 vCPUs (AMD EPYC).", "rev-vdW-DF2 search for a saddle and its ends in our DFT code, with the learned potential PET-MAD choosing the steps, 2 runs (84 atoms): 827 to 4,491 s each on 16 vCPUs (AMD EPYC, Intel Xeon).", "rev-vdW-DF2 relaxation of a slab in our DFT code (76 atoms): 85 s on 16 vCPUs (Intel Xeon).", "rev-vdW-DF2 single point on a slab in our DFT code, with a search for lower electronic states, 3 runs (76 to 84 atoms): 26 to 827 s each on 16 vCPUs (AMD EPYC).", "r²SCAN+rVV10 single point on a slab in our DFT code, with a search for lower electronic states, 2 runs (76 to 84 atoms): 201 to 703 s each on 16 vCPUs (AMD EPYC, Intel Xeon).", "optB88-vdW single point on a slab in our DFT code, with a search for lower electronic states, 2 runs (76 to 84 atoms): 106 to 111 s each on 16 vCPUs (AMD EPYC, Intel Xeon).", "RPBE single point on a slab in our DFT code, with a search for lower electronic states, 2 runs (76 to 84 atoms): 74 to 88 s each on 16 vCPUs (AMD EPYC, Intel Xeon).", "searches for saddles and their ends with a learned potential, and not DFT (84 atoms): 23 s on one shared H100.", "rev-vdW-DF2 force constants of an adsorbate by finite differences in our DFT code, 2 runs (84 atoms): 517 to 687 s each on 16 vCPUs (AMD EPYC)."]}